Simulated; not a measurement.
{"formula": "Bi6Zn3Fe4O24", "space_group": "P-1", "property": "Bader charges", "method": {"name": "r²SCAN+U (U = 2.5 eV on Fe), with Bader's analysis of the density", "program": "our DFT code", "known_error": "In our tests on over 100 crystals, our DFT code's and VASP's mean charges of an element differed by 0.01 e in the median, and by about 0.3 e at most, in perchlorates, where our DFT code's match a calculation with all the electrons."}, "notes": ["Sites are numbered by element in the order of the structure's list, and are given only where an element's atoms differ by 0.05 e or more.", "A Bader charge is not an oxidation state: in a salt it's usually smaller, and in an alloy it also counts how the atoms share the space.", "Our own script averages the atoms' charges, and gives any maximum of the density on a bond between two like atoms of a non-metal or metalloid to those atoms.", "The values leave out spin–orbit coupling.", "The remaining notes are on the crystal's structure and ground state.", "In our tests on oxides, the gap in r²SCAN with a U missed measured ones by 0.5 eV on average, and was about as often too wide as too narrow.", "r²SCAN+U can choose the wrong magnetic order, or give one to a crystal that really has none."], "caution": "The crystal's structure or ground state is in some doubt; see the notes after the results.", "values": {"mean_charges_e": {"Bi": 2.57, "Zn": 1.38, "Fe": 1.96, "O": -1.14}, "charges_of_unlike_sites_e": {"O1": -1.16, "O2": -1.14, "O3": -1.15, "O4": -1.13, "O5": -1.15, "O6": -1.1, "O7": -1.12, "O8": -1.16, "O9": -1.18, "O10": -1.14, "O11": -1.09, "O12": -1.18}, "mean_basin_volumes_Å3": {"Bi": 14.0, "Zn": 11.5, "Fe": 7.8, "O": 14.5}}, "structure": {"cell": {"a": 6.521, "b": 7.802, "c": 11.191, "alpha": 104.64, "beta": 97.68, "gamma": 109.6}, "sites": [["Bi", "2i", 0.1026, 0.9054, 0.6058], ["Bi", "2i", 0.3636, 0.3313, 0.2298], ["Bi", "2i", 0.3697, 0.8113, 0.1917], ["Zn", "1a", 0, 0, 0], ["Zn", "2i", 0.0293, 0.4858, 0.7006], ["Fe", "2i", 0.2623, 0.3707, 0.9087], ["Fe", "2i", 0.4737, 0.7728, 0.4841], ["O", "2i", 0.0352, 0.6718, 0.1764], ["O", "2i", 0.0413, 0.2823, 0.2935], ["O", "2i", 0.1383, 0.7036, 0.464], ["O", "2i", 0.158, 0.2658, 0.0479], ["O", "2i", 0.198, 0.1134, 0.4989], ["O", "2i", 0.2565, 0.1118, 0.786], ["O", "2i", 0.2933, 0.0261, 0.1357], ["O", "2i", 0.3242, 0.5363, 0.7987], ["O", "2i", 0.3729, 0.6154, 0.302], ["O", "2i", 0.4219, 0.6213, 0.0472], ["O", "2i", 0.4709, 0.6382, 0.5972], ["O", "2i", 0.4824, 0.0085, 0.6176]], "relaxed_in": "r²SCAN+U (U = 2.5 eV on Fe)", "starting_structure": "a calculated one from the Materials Project"}, "ground_state": {"method": "r²SCAN+U", "program": "our DFT code", "energy_above_hull_meV_per_atom": 135, "magnetic_order": "antiferromagnetic"}, "notes_on_the_results": {"notes": ["The remaining notes are on the crystal's structure and ground state.", "The ground state's band edges weren't searched for again with spin–orbit coupling, so its gap with that may be too wide."]}, "run_times": {"this_property": ["Our DFT code, r²SCAN+U single point with Bader charges (37 atoms, 90 k-points, spin-polarised): 3.8 min on 16 vCPUs (AMD EPYC)."]}}